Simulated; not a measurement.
{"formula": "SrAl2TeO6", "space_group": "C2/c", "property": "lattice thermal conductivity", "of": {"temperature_K": 300}, "method": {"name": "the phonons' Boltzmann equation with three-phonon, four-phonon and isotope scattering, and wave-like tunnelling between branches, on forces from r²SCAN", "program": "The DFT code, phono3py 4.13 and FourPhonon 1.3, with our own scripts for the force constants", "known_error": "In our test of r²SCAN near 300 K on 44 crystals that are bonded in three dimensions, it lay typically 13% above single crystals' measured values and 50% above polycrystals', and one in ten was off by a factor of 2."}, "notes": ["The crystal is taken as perfectly ordered, and any mixing of its elements on one kind of site, as in a solid solution, would usually lower the conductivity, and greatly if their masses differ widely.", "The conductivity is a mean over directions, for the perfect lattice as it is at 0 K, whether or not that survives to this temperature.", "The force constants were fitted to the forces in 70 randomly displaced supercells, with Born charges found by perturbation theory with r²SCAN.", "The strongest bonds set the cubic forces' share, which says little of a loosely held atom.", "The carriers' medians are weighted by the heat that each mode carries, and that of the free path needn't be the product of the other two. These medians follow whichever modes still carry the heat, so more scattering can raise them.", "Branches are counted from the lowest at each wavevector.", "The phonons' mesh has 350 wavevectors, and a listed mode's share of the heat is that of all its equivalent wavevectors together. The modes nearest Γ also stand for the longer waves that the mesh misses, so their shares, and those of the lowest frequencies, depend on the mesh.", "Tunnelling between branches is in the conductivity, and is left out of the shares of the heat and of the medians.", "An element's sites are numbered in the order in which the structure lists them.", "Wavevectors q are in the reciprocal axes of the conventional cell.", "The values leave out spin–orbit coupling.", "The remaining notes are on the crystal's structure and ground state.", "The gap in r²SCAN is typically 20 to 30% too narrow, by our tests."], "structure": {"cell": {"a": 10.398, "b": 9.767, "c": 5.727, "beta": 106.48}, "sites": [["Sr", "4e", 0, 0.158, 0.25], ["Al", "8f", 0.2162, 0.0935, 0.7994], ["Te", "4e", 0, 0.6308, 0.25], ["O", "8f", 0.115, 0.2388, 0.6688], ["O", "8f", 0.1169, 0.3524, 0.1063], ["O", "8f", 0.1682, 0.0147, 0.0392]], "relaxed_in": "r²SCAN", "starting_structure": "a calculated one from the Alexandria database"}, "values": {"conductivity_W_per_m_K": 5.6, "conductivity_by_axis_W_per_m_K": {"a": 5.5, "b": 4.7, "c": 6.0}, "principal_conductivities_W_per_m_K": [4.7, 5.0, 7.0], "isotopically_pure_conductivity_W_per_m_K": 5.6, "conductivity_in_100_nm_grains_W_per_m_K": 3.7, "conductivity_by_axis_within_one_100_nm_grain_W_per_m_K": {"a": 3.6, "b": 3.0, "c": 4.3}, "frequency_below_which_heat_is_carried_in_100_nm_grains_cm-1": {"50%": 72, "90%": 276}, "percent_of_heat_by_the_lowest_three_branches_in_100_nm_grains": 58, "lattice_thermal_diffusivity_mm2_per_s": 2.6, "isochoric_heat_capacity_MJ_per_m3_K": 2.16, "heat_carriers": {"median_free_path_nm": 37, "median_speed_km_per_s": 3.0, "median_lifetime_ps": 13, "percent_of_heat_capacity_that_carries_half_the_heat": 0.85}, "frequency_below_which_heat_is_carried_cm-1": {"50%": 57, "90%": 218}, "percent_of_heat_by_frequency_cm-1": {"0 to 50": 43, "50 to 100": 34, "100 to 150": 6, "150 to 200": 6, "200 to 250": 3, "250 to 300": 3, "300 to 350": 1, "over 350": 4}, "percent_of_heat_by_branch": {"1": 31, "2": 22, "3": 19, "4": 3, "5": 3, "6": 2, "7 to 60": 21}, "modes_that_carry_the_most_heat": [{"branch": 3, "at": "q = (1/5, 0, 0)", "equivalent_wavevectors": 2, "frequency_cm-1": 41, "speed_km_per_s": 6.2, "lifetime_ps": 46, "percent_of_heat": 4.6}, {"branch": 1, "at": "q = (0, 1/5, 0)", "equivalent_wavevectors": 2, "frequency_cm-1": 22, "speed_km_per_s": 3.2, "lifetime_ps": 140, "percent_of_heat": 3.8}, {"branch": 3, "at": "q = (0, 0, 1/7)", "equivalent_wavevectors": 2, "frequency_cm-1": 59, "speed_km_per_s": 6.3, "lifetime_ps": 20, "percent_of_heat": 2.8}, {"branch": 1, "at": "q = (1/5, 1/5, 0)", "equivalent_wavevectors": 4, "frequency_cm-1": 23, "speed_km_per_s": 2.7, "lifetime_ps": 75, "percent_of_heat": 2.5}, {"branch": 1, "at": "q = (0, 0, 1/7)", "equivalent_wavevectors": 2, "frequency_cm-1": 28, "speed_km_per_s": 3.4, "lifetime_ps": 63, "percent_of_heat": 2.4}, {"branch": 1, "at": "q = (1/5, 0, 0)", "equivalent_wavevectors": 2, "frequency_cm-1": 22, "speed_km_per_s": 3.3, "lifetime_ps": 71, "percent_of_heat": 2.0}, {"branch": 2, "at": "q = (1/5, 1/5, 0)", "equivalent_wavevectors": 4, "frequency_cm-1": 35, "speed_km_per_s": 3.6, "lifetime_ps": 32, "percent_of_heat": 2.0}, {"branch": 3, "at": "q = (0, 1/5, 0)", "equivalent_wavevectors": 2, "frequency_cm-1": 30, "speed_km_per_s": 4.2, "lifetime_ps": 41, "percent_of_heat": 2.0}], "heat_capacity_weighted_anharmonic_linewidth_percent_of_frequency": 1.7, "cubic_forces_at_classical_thermal_displacements_percent_of_harmonic": 15, "four_phonon_percent_of_heat_carrying_phonons_scattering": 5, "tunnelling_percent_of_conductivity": 7}, "ground_state": {"method": "r²SCAN", "program": "dft", "energy_above_hull_meV_per_atom": 50, "magnetic_order": "none"}, "notes_on_the_results": {"notes": ["The direction of the lowest principal value lies along b.", "The conductivity would be 5% higher without four-phonon scattering, and unchanged in the relaxation-time approximation.", "Our own correction for the longest sound waves, which phono3py's mesh samples poorly, gives 14% of the conductivity.", "The grains' walls are taken to scatter every phonon. The conductivity in grains includes 0.38 W/(m K) of tunnelling, which was calculated again with the walls' scattering added to the modes' widths. The values by axis within one grain include tunnelling.", "Tunnelling isn't calculated again for the mean values without four-phonon scattering and with one isotope of each element, but is held at 0.37 W/(m K).", "By the fitted force constants, the lowest optical mode at Γ is 58 cm⁻¹, with 38% of its kinetic energy on Sr, 25% on O (13% on O2), 20% on Te and 17% on Al; and the lowest mode of the waves that double the cell, at q = (1/2, 1/2, 0), is 44 cm⁻¹, with 35% of its kinetic energy on Sr, 27% on Te, 25% on O (11% on O3) and 14% on Al. A mode can be low because its atoms are heavy, so these shares needn't show which atom is held most loosely.", "A separate calculation of its harmonic spectrum, by frozen waves, found no imaginary mode at its own wavevectors."]}, "run_times": {"this_property": ["Drawing of randomly displaced supercells: 2 s on 4 vCPUs (AMD EPYC).", "r²SCAN single point, 70 runs: from 7 s (80 atoms, 3 k-points) to 23 s (100 atoms, 2×2×2 k-mesh) on 16 vCPUs (AMD EPYC), summing to 15 min.", "r²SCAN single point, 4 runs (60 atoms, 4 k-points): 16 to 18 s each on 4 vCPUs (AMD EPYC), summing to 69 s.", "r²SCAN DFPT permittivity and Born charges with their ground state (20 atoms, 36 k-points, further k-points of its own for the field's response): 13 s on 16 vCPUs (AMD EPYC).", "phono3py and FourPhonon, phonon Boltzmann transport with three-phonon scattering and randomly sampled four-phonon processes, after a fit of force constants to given forces (20 atoms, 350 three-phonon q-points): 5.9 min on 16 vCPUs (AMD EPYC).", "Together these used 5.8 vCPU-hours."]}}